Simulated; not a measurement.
{"formula": "Y4W2Zn3C3", "space_group": "C2/c", "property": "plasma frequency and Fermi velocity", "method": {"name": "r²SCAN", "program": "The DFT code and BoltzTraP2 26.3.1", "known_error": "In our tests on 28 metals, its plasma frequencies missed the measured ones by 13% in the median and were mostly too high, most of all in the magnets Fe and FeSn, at 1.7 and 2.6 times the measured."}, "notes": ["BoltzTraP2 interpolated the bands from 985 irreducible k-points. The sums over the Fermi surface are at 300 K, without spin–orbit coupling. The plasma frequency is Drude's, unscreened. All electrons are taken to have one mean free path λ, which isn't calculated. Correlations that make electrons heavier are left out."], "values": {"plasma_frequency_eV": 1.68, "rms_fermi_velocity_1e5_m_per_s": 2.04, "resistivity_times_mean_free_path_1e-16_ohm_m2": 38.5, "lowest_plasma_frequency_eV": 1.41, "highest_plasma_frequency_eV": 1.99, "resistivity_times_mean_free_path_along_best_axis_1e-16_ohm_m2": 28.1, "resistivity_times_mean_free_path_along_worst_axis_1e-16_ohm_m2": 53.1}, "structure": {"cell": {"a": 10.21, "b": 5.945, "c": 14.229, "beta": 105.64}, "sites": [["Y", "8f", 0.1229, 0.0662, 0.1069], ["Y", "8f", 0.202, 0.0936, 0.393], ["W", "8f", 0.0674, 0.4077, 0.9331], ["Zn", "4e", 0, 0.8199, 0.25], ["Zn", "8f", 0.1181, 0.4641, 0.2453], ["C", "4c", 0.25, 0.25, 0], ["C", "8f", 0.0724, 0.2803, 0.4996]], "relaxed_in": "r²SCAN", "starting_structure": "a calculated one from the Open Quantum Materials Database"}, "ground_state": {"method": "r²SCAN", "program": "dft", "energy_above_hull_meV_per_atom": 51, "magnetic_order": "none"}, "notes_on_the_results": {"notes": ["The plasma frequency is 1.99 eV at 7° from the normal to the bc plane, 1.59 at 7° from c and 1.41 along b, with a root mean square of 1.68. On their own k-mesh, these sums have 0.45 states per eV and atom at the Fermi level.", "The resistivity times λ is 28.1 × 10⁻¹⁶ Ω m² at 11° from the normal to the bc plane, 42.5 at 11° from c and 53.1 along b, with a harmonic mean of 38.5."]}, "run_times": {"this_property": ["r²SCAN single point with band energies, 7 runs (24 atoms, 120 k-points): from 41 s (bands at 57 k-points) to 3.4 min (bands at 985 k-points) on 16 vCPUs (Intel Xeon), summing to 13 min.", "BoltzTraP2, band interpolation and Boltzmann transport, 4 runs (24 atoms): from 2 s (8 bands, 57 irreducible k-points) to 6 s (9 bands, 985 irreducible k-points) on 4 vCPUs (AMD EPYC), summing to 14 s.", "Together these used 3.4 vCPU-hours."]}}